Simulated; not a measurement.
{"formula": "MnRh4Al5", "space_group": "P4/mmm", "property": "magnetocrystalline anisotropy and orbital moments", "method": {"name": "r²SCAN with spin–orbit coupling, in the projected form, by second variation, summed by tetrahedra", "program": "dft", "known_error": "On 20 ferromagnetic metals in our tests, given their measured structures and orders, it had the measured easy direction for 16 and the anisotropy constant within a factor of two for 10, but another order can reverse its sign. r²SCAN has no unique form for spins that can tilt. On 60 random magnets with small cells, in the DFT code but with smearing, older PAW data and coarser k-meshes, the spin–orbit part in its multicollinear form, which we trust less, differed from the projected form's by a median of 21%, and had the other sign for 6. In the projected form, second variation came within 10% of self-consistent runs for 56 of the 58 of those that had both."}, "notes": ["The anisotropy field is 2K/M, the magnetic hardness is √(K/μ₀M²), and the bound on the energy product is for a coercivity as large as that field.", "The anisotropy is for 0 K, and includes the dipolar energy. We haven't tested the orbital moments against measurements.", "An element's sites are numbered as they come in the structure.", "The remaining notes are on the crystal's structure and ground state.", "r²SCAN can give a metal moments that are too large, or that the real one lacks, and can choose the wrong order."], "caution": "The crystal's structure or ground state is in some doubt; see the notes after the results.", "values": {"anisotropy_constant_MJ_per_m3": 0.46, "anisotropy_energy_meV_per_magnetic_atom": 0.38, "easy_axis": "c", "direction_is_clear_of_the_k_point_error": true, "anisotropy_field_T": 4.7, "magnetic_hardness_parameter": 3.06, "bound_on_the_energy_product_kJ_per_m3": 12, "spin_magnetisation_T": 0.25, "orbital_moments_μB": {"spins along c": {"Mn": 0.029, "Rh1": 0.003}, "spins along a": {"Mn": 0.008, "Rh1": 0.001}}}, "structure": {"cell": {"a": 2.948, "c": 15.338}, "sites": [["Mn", "1a", 0, 0, 0], ["Rh", "2g", 0, 0, 0.2055], ["Rh", "2g", 0, 0, 0.4022], ["Al", "1d", 0.5, 0.5, 0.5], ["Al", "2h", 0.5, 0.5, 0.1056], ["Al", "2h", 0.5, 0.5, 0.3027]], "relaxed_in": "r²SCAN", "starting_structure": "a calculated one from the Alexandria database"}, "ground_state": {"method": "r²SCAN", "program": "dft", "energy_above_hull_meV_per_atom": 14, "magnetic_order": "ferromagnetic", "kind_of_order_is_decided_in_this_method": false}, "notes_on_the_results": {"notes": ["Spin–orbit coupling is added to the collinear state by second variation. In r²SCAN the spin moments within atomic spheres are Mn 3.05, Rh1 −0.07, Rh2 0.04, Al2 −0.06 μB.", "The easy axis is c. Spins at right angles to it, along a, cost 0.384 meV per magnetic atom more, so K = 0.46 MJ/m³, to within about 0.02 from the k-points and how they are summed.", "In meV per magnetic atom, the energy along a less that along c is made of +0.45 from spin–orbit coupling in second variation with smearing, +0.03 from removing the smearing and −0.10 from the dipolar fields between the atoms (without a sample's shape). Half the change in each element's spin–orbit energy is Mn +0.27, Rh +0.18, Al +0.01. That splits what two elements cause together equally between them, and would add up to the first part if second order were exact.", "Orbital moments are means over a site's atoms, projected on orthogonalised (Löwdin) atomic orbitals, in second variation, and positive where parallel to the atom's spin.", "The dipolar part is summed over the spin density of the run without spin–orbit coupling. It leaves out each atom's field on itself, taking an atom to be all the points that lie nearest to it.", "In its projected form, r²SCAN sees the spin density only along the direction that is being tested, so a tilt of the spins away from that direction has no exchange field.", "The finest k-mesh has 4,056 points. The directions' energies are summed on it by tetrahedra, which have no smearing but converge more slowly with the k-mesh. The density, the spin and orbital moments and the elements' shares have a Gaussian smearing of 0.1 eV. The PAW data and the cutoff, of 528 eV, are the defaults of the DFT code.", "The remaining notes are on the crystal's structure and ground state.", "The magnetic order is undecided, since the lowest states are too close to rank with confidence."]}, "run_times": {"this_property": ["r²SCAN single point (10 atoms, 507 k-points, spin-polarised): 33 s on 4 vCPUs (Intel Xeon).", "NumPy and SciPy, dipolar sum over the spin density: 8 s on 4 vCPUs (Intel Xeon).", "r²SCAN single point with force-theorem magnetic anisotropy, continued from the converged state (10 atoms, 507 k-points, 4,056-point k-mesh for the non-self-consistent bands, spin-polarised): 5.6 min on 4 vCPUs (Intel Xeon).", "Together these used 25 vCPU-minutes."]}}